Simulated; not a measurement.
{"material": "amorphous SiO₂/largely crystalline HfO₂ with an oxide layer of 75% Li and 25% Ta", "family": "dipole layers between amorphous silica and largely crystalline hafnia", "design": {"dopant": "Ta", "codopant": "Li", "share": 75}, "added_cations_1e14_per_cm2": {"Li": 5.44, "Ta": 1.81}, "method": "Learned potentials made this structure. NEP89 quenched the two films, and PET-MAD relaxed them, and then, with every mass set to 25 u, melted the middle of the stack at 5000 K, held it at 3200 K for 4.5 ps, cooled it to 1400 K in 9 ps and then to 100 K, and relaxed it. r²SCAN at 500 eV (PAW, Γ point, dipole correction) then relaxed it for up to 12 steps, towards 0.12 eV/Å. Atoms tagged 0 stayed where the potentials put them, and those tagged 2 moved as one body. The undoped stacks' and crystalline oxides' values were calculated beforehand in the DFT code, with the same PAW files. A threshold shift is the vacuum step of a blank, which is the same stack with a layer of HfO₂, less this stack's.", "check_against_measurements": "This method missed its check: for six elements, differences between mean shifts were 0.32 V off, where 0.25 was allowed and predicting no change gives 0.44. That supports a large change's direction, and not its size. The other quantities are unchecked. No measured shift was compared for Li.", "limits": "There is no silicon channel, gate metal or fixed charge, and the layer was put at the interface by hand. The potentials have no explicit long-range electrostatics. PET-MAD's energies favour large dipoles more than r²SCAN's do, so it probably exaggerates differences between layers. The slab's free faces can set its gap. The melt's height is fixed by an assumed volume for each oxide, which the added thickness mostly repeats.", "note": "This is one small glass. Its step scatters from glass to glass by 0.6 to 1.2 V, depending on the layer, so only the mean of many is a prediction. A state's shares are as the DFT code divides it among the atoms, and another division would give other shares.", "zero_of_the_shifts": "The blank only adds HfO₂ to HfO₂, which should shift nothing, yet its vacuum step lies 0.26 ± 0.05 V from that of the stack with no layer, for an unknown cause. So the zero of these shifts is unsure by about that much, and those from the blank were mostly more negative than the measured ones.", "threshold_shift_of_all_cells_V": {"mean": -0.899, "standard_error": 0.077, "cells": 127, "mean_from_the_stack_with_no_layer": -0.644}, "r2SCAN": {"vacuum_step_hafnia_less_silica_eV": -0.155, "slab_gap_eV": 3.838, "highest_filled_state_shares": {"O": 0.95, "Si": 0.0, "Hf": 0.05, "Li": 0.0, "Ta": 0.0}, "lowest_empty_state_shares": {"O": 0.33, "Si": 0.01, "Hf": 0.18, "Li": 0.01, "Ta": 0.48}, "threshold_shift_V": -1.47, "largest_force_left_eV_per_angstrom": 0.088, "dopants": {"Li": {"effective_coordination_number": 3.38, "oxygen_bond_angstrom": 2.007, "share_of_its_oxygens_on_Si": 0.47, "share_of_its_oxygens_on_Hf": 0.68}, "Ta": {"effective_coordination_number": 4.84, "oxygen_bond_angstrom": 1.933, "share_of_its_oxygens_on_Si": 0.45, "share_of_its_oxygens_on_Hf": 0.73}}, "Si_O_Si_bridges": 43, "oxygens_on_one_Si": 11, "O_O_bonds": 0}, "structure_from_the_learned_potentials": {"cell_angstrom": [10.5, 10.5, 28.0], "elements": "O Si O O O O O O O O O O O Si Si Si O O Si Si O O O O Si Si O Si Si O Si O Si O O O O Si O Si Si O O O Si O O O O O Si O O O O O O O Si O Si O Si O O Si Si Si Si O O O O Hf O O O Hf O O O Hf O O Hf O O Hf Hf O O Hf O O O O Hf O O O O Hf Hf O Hf O Hf Hf O Hf O O O Hf O O Hf O O Hf O O O Hf Hf O Hf O O O O Hf Hf O O Hf O O O O O Hf O O Li Li O O O Ta Li O O Ta O Li Li O Li O", "tags": "1001100011101111001100100000111001101100011111010110100111100001110011001211212221112211222111111221212222212112122211212211211122122112211122211111111111111111", "positions_angstrom": [[4.782, 9.899, 10.814], [8.002, 7.991, 6.093], [7.133, 3.147, 7.464], [7.744, 6.591, 9.557], [2.346, 5.67, 10.882], [8.863, 3.274, 5.557], [6.727, 7.056, 5.707], [1.797, 2.548, 8.543], [8.534, 7.866, 12.788], [4.78, 2.12, 10.672], [1.199, 4.023, 12.571], [3.029, 1.208, 6.629], [8.976, 2.514, 12.114], [4.98, 10.46, 13.938], [0.893, 4.978, 11.301], [3.778, 0.918, 11.294], [7.755, 9.486, 5.432], [6.931, 1.698, 5.208], [6.205, 2.861, 10.856], [1.771, 2.556, 12.844], [6.109, 5.636, 7.84], [7.339, 0.576, 7.568], [0.355, 4.032, 10.049], [2.779, 5.827, 8.445], [5.842, 5.8, 6.252], [6.678, 1.872, 8.335], [9.803, 2.257, 8.012], [6.895, 0.259, 6.009], [3.654, 9.536, 9.697], [10.282, 5.975, 11.894], [1.227, 8.469, 13.684], [10.271, 7.116, 8.225], [10.006, 3.238, 6.694], [2.7, 7.894, 13.504], [8.018, 2.352, 14.632], [5.298, 10.439, 6.011], [6.262, 4.369, 10.228], [7.911, 3.059, 13.202], [10.113, 4.796, 7.14], [2.876, 5.554, 6.845], [8.895, 7.682, 8.883], [7.169, 1.999, 9.855], [6.488, 2.818, 12.429], [3.871, 0.502, 12.886], [9.452, 8.812, 11.795], [0.628, 1.401, 12.935], [8.03, 8.326, 7.678], [2.717, 0.291, 10.145], [1.516, 6.285, 6.26], [0.34, 7.297, 14.444], [9.918, 1.248, 11.853], [4.183, 9.732, 8.177], [6.209, 9.685, 13.263], [0.881, 2.665, 6.045], [4.234, 6.1, 6.122], [9.284, 8.543, 10.186], [9.08, 10.386, 11.984], [2.932, 8.098, 9.853], [3.262, 6.523, 9.83], [3.01, 3.944, 6.652], [10.464, 6.344, 6.801], [6.355, 4.455, 5.437], [4.367, 0.51, 7.215], [0.511, 8.721, 12.243], [0.019, 1.412, 10.348], [6.319, 5.793, 9.43], [2.219, 2.569, 6.964], [7.271, 3.165, 5.852], [0.306, 2.576, 9.296], [4.916, 6.492, 10.024], [9.401, 7.14, 5.795], [5.075, 1.674, 8.117], [9.131, 0.627, 17.08], [9.311, 10.221, 22.365], [5.508, 1.109, 14.935], [2.572, 2.551, 14.248], [5.811, 8.757, 20.971], [0.844, 6.138, 16.252], [2.311, 0.98, 20.785], [2.312, 3.505, 20.973], [7.562, 1.014, 22.74], [7.157, 8.318, 14.558], [3.862, 2.437, 19.104], [0.531, 7.849, 19.25], [7.56, 7.638, 21.261], [4.059, 6.265, 22.732], [1.118, 10.115, 17.81], [5.87, 3.198, 18.383], [2.311, 10.222, 22.366], [4.062, 9.073, 22.792], [9.309, 0.974, 20.782], [7.576, 0.79, 15.82], [5.03, 7.144, 16.736], [1.842, 6.064, 18.072], [6.807, 4.908, 17.857], [7.487, 7.435, 19.028], [9.368, 6.889, 18.647], [4.061, 1.015, 22.736], [2.311, 8.755, 20.974], [5.516, 7.278, 13.975], [5.812, 6.231, 20.779], [2.334, 8.277, 18.327], [4.061, 2.39, 21.265], [9.311, 3.5, 20.976], [5.811, 4.974, 22.361], [7.558, 3.824, 22.791], [4.06, 7.641, 21.263], [2.52, 4.488, 19.031], [7.56, 9.072, 22.788], [3.885, 7.293, 15.08], [2.04, 3.609, 17.246], [0.562, 3.822, 22.791], [1.067, 9.773, 14.684], [5.812, 10.223, 22.365], [9.313, 8.752, 20.973], [0.558, 6.263, 22.741], [10.292, 9.661, 16.265], [4.415, 4.857, 18.85], [9.314, 6.224, 20.78], [2.248, 1.214, 18.462], [2.305, 6.229, 20.782], [4.062, 3.824, 22.791], [8.13, 4.656, 13.248], [4.781, 0.069, 16.782], [0.56, 7.635, 21.266], [2.207, 7.84, 16.377], [5.666, 6.491, 18.47], [0.826, 2.522, 19.173], [0.562, 9.071, 22.792], [7.56, 6.266, 22.732], [3.147, 1.408, 16.553], [2.311, 4.973, 22.364], [7.56, 2.387, 21.266], [3.602, 10.008, 18.308], [2.824, 5.359, 15.353], [0.561, 2.386, 21.265], [5.811, 3.507, 20.97], [4.081, 9.564, 15.044], [4.003, 7.545, 19.194], [7.634, 2.616, 19.175], [5.814, 0.981, 20.784], [9.311, 4.972, 22.365], [0.559, 1.012, 22.736], [6.491, 9.48, 16.163], [3.181, 3.01, 9.915], [2.464, 0.532, 14.82], [9.77, 5.278, 17.634], [8.689, 9.768, 14.943], [10.295, 4.952, 14.94], [9.367, 6.016, 13.706], [8.768, 1.006, 18.909], [6.204, 1.359, 17.388], [9.976, 7.788, 16.909], [3.228, 3.483, 15.823], [4.92, 3.548, 16.431], [5.443, 8.492, 11.993], [8.1, 5.117, 16.413], [2.676, 2.23, 11.571], [9.342, 3.6, 18.862], [8.146, 6.635, 15.071]]}, "structure_after_r2SCAN": {"cell_angstrom": [10.5, 10.5, 28.0], "elements": "O Si O O O O O O O O O O O Si Si Si O O Si Si O O O O Si Si O Si Si O Si O Si O O O O Si O Si Si O O O Si O O O O O Si O O O O O O O Si O Si O Si O O Si Si Si Si O O O O Hf O O O Hf O O O Hf O O Hf O O Hf Hf O O Hf O O O O Hf O O O O Hf Hf O Hf O Hf Hf O Hf O O O Hf O O Hf O O Hf O O O Hf Hf O Hf O O O O Hf Hf O O Hf O O O O O Hf O O Li Li O O O Ta Li O O Ta O Li Li O Li O", "tags": "1001100011101111001100100000111001101100011111010110100111100001110011001211212221112211222111111221212222212112122211212211211122122112211122211111111111111111", "positions_angstrom": [[4.796, 9.955, 10.81], [8.002, 7.991, 6.093], [7.133, 3.147, 7.464], [7.757, 6.612, 9.554], [2.386, 5.695, 10.867], [8.863, 3.274, 5.557], [6.727, 7.056, 5.707], [1.797, 2.548, 8.543], [8.685, 8.014, 12.753], [4.793, 2.21, 10.664], [1.164, 4.113, 12.514], [3.029, 1.208, 6.629], [8.998, 2.642, 11.991], [5.159, 10.677, 13.867], [0.898, 5.057, 11.234], [3.792, 1.0, 11.266], [7.755, 9.486, 5.432], [6.931, 1.698, 5.208], [6.236, 2.916, 10.847], [1.78, 2.667, 12.812], [6.109, 5.636, 7.84], [7.339, 0.576, 7.568], [0.364, 4.103, 9.983], [2.779, 5.827, 8.445], [5.842, 5.8, 6.252], [6.678, 1.872, 8.335], [9.803, 2.257, 8.012], [6.895, 0.259, 6.009], [3.666, 9.568, 9.71], [10.331, 6.118, 11.768], [1.415, 8.633, 13.527], [10.271, 7.116, 8.225], [10.006, 3.238, 6.694], [2.92, 8.138, 13.325], [8.204, 2.566, 14.543], [5.298, 10.439, 6.011], [6.308, 4.402, 10.195], [8.0, 3.243, 13.115], [10.113, 4.796, 7.14], [2.876, 5.554, 6.845], [8.895, 7.682, 8.883], [7.167, 2.009, 9.853], [6.545, 2.954, 12.416], [3.978, 0.666, 12.862], [9.559, 8.938, 11.715], [0.614, 1.543, 12.946], [8.03, 8.326, 7.678], [2.735, 0.335, 10.133], [1.516, 6.285, 6.26], [0.576, 7.413, 14.267], [9.943, 1.358, 11.829], [4.183, 9.732, 8.177], [6.375, 9.898, 13.182], [0.881, 2.665, 6.045], [4.234, 6.1, 6.122], [9.311, 8.606, 10.132], [9.122, 10.491, 11.92], [2.944, 8.126, 9.838], [3.282, 6.553, 9.813], [3.01, 3.944, 6.652], [10.464, 6.344, 6.801], [6.355, 4.455, 5.437], [4.367, 0.51, 7.215], [0.637, 8.889, 12.11], [0.086, 1.467, 10.343], [6.332, 5.824, 9.421], [2.219, 2.569, 6.964], [7.271, 3.165, 5.852], [0.314, 2.621, 9.281], [4.924, 6.509, 9.99], [9.401, 7.14, 5.795], [5.075, 1.674, 8.117], [9.362, 0.86, 16.956], [9.575, 10.528, 22.209], [5.695, 1.342, 14.835], [2.649, 2.717, 14.163], [6.074, 9.064, 20.815], [1.088, 6.325, 16.124], [2.574, 1.287, 20.629], [2.575, 3.812, 20.817], [7.825, 1.321, 22.584], [7.318, 8.521, 14.484], [4.098, 2.726, 18.947], [0.773, 8.122, 19.095], [7.824, 7.946, 21.105], [4.323, 6.572, 22.576], [1.359, 10.373, 17.644], [6.113, 3.477, 18.242], [2.575, 10.529, 22.21], [4.326, 9.38, 22.636], [9.573, 1.282, 20.626], [7.803, 0.999, 15.728], [5.286, 7.371, 16.555], [2.102, 6.334, 17.927], [7.048, 5.172, 17.701], [7.74, 7.722, 18.867], [9.613, 7.145, 18.504], [4.325, 1.322, 22.58], [2.575, 9.062, 20.818], [5.686, 7.499, 13.801], [6.075, 6.538, 20.624], [2.567, 8.525, 18.178], [4.324, 2.697, 21.11], [9.574, 3.807, 20.82], [6.075, 5.281, 22.206], [7.822, 4.132, 22.635], [4.323, 7.948, 21.107], [2.775, 4.751, 18.878], [7.824, 9.38, 22.632], [4.073, 7.498, 14.949], [2.274, 3.92, 17.071], [0.826, 4.129, 22.635], [1.264, 9.93, 14.533], [6.076, 10.53, 22.209], [9.576, 9.059, 20.817], [0.822, 6.57, 22.585], [10.516, 9.885, 16.132], [4.669, 5.138, 18.732], [9.578, 6.531, 20.624], [2.485, 1.462, 18.343], [2.569, 6.536, 20.626], [4.325, 4.131, 22.635], [8.239, 4.833, 13.144], [5.016, 0.319, 16.701], [0.824, 7.942, 21.11], [2.435, 8.07, 16.226], [5.92, 6.761, 18.32], [1.103, 2.841, 19.015], [0.825, 9.378, 22.637], [7.824, 6.573, 22.576], [3.38, 1.666, 16.446], [2.574, 5.28, 22.208], [7.823, 2.694, 21.11], [3.824, 10.276, 18.211], [3.036, 5.583, 15.169], [0.825, 2.694, 21.109], [6.074, 3.814, 20.815], [4.292, 9.776, 14.99], [4.27, 7.836, 19.025], [7.894, 2.91, 19.014], [6.077, 1.288, 20.628], [9.575, 5.279, 22.209], [0.822, 1.319, 22.581], [6.705, 9.718, 16.083], [3.178, 3.119, 9.916], [2.686, 0.683, 14.734], [10.038, 5.516, 17.543], [8.881, 9.961, 14.842], [10.404, 5.141, 14.893], [9.493, 6.186, 13.636], [8.971, 1.274, 18.772], [6.441, 1.619, 17.267], [10.23, 8.013, 16.752], [3.451, 3.69, 15.67], [5.136, 3.808, 16.285], [5.397, 8.585, 12.127], [8.396, 5.298, 16.318], [2.654, 2.293, 11.525], [9.644, 3.84, 18.703], [8.301, 6.833, 15.002]]}, "run_times": ["melt and quench of 2 cells with the learned potential PET-MAD, 64 runs (160 atoms): 2,686 to 5,239 s each on 4 vCPUs (AMD EPYC, Intel Xeon).", "r²SCAN relaxation, 127 runs (160 atoms): 99 to 911 s each on 16 vCPUs (AMD EPYC, Intel Xeon).", "HSE06 single point, 3 runs (160 atoms): 622 to 738 s each on 16 vCPUs (Intel Xeon)."]}